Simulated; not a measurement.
{"formula": "MgB2", "space_group": "P6/mmm", "property": "the elastic constants, and the bulk, shear and Young's moduli", "method": {"name": "small strains, starting from the crystal as relaxed in SCAN", "program": "VASP 6.6.1", "run_in": "SCAN", "as_run": ["VASP strained the relaxed crystal, in SCAN."], "by_quantity": ["bulk modulus: SCAN, Hill's mean"], "in_general": "The cell is strained slightly along each independent direction, its atoms are relaxed, and the elastic constants are read from the stresses, in the ground state's own method and magnetic order. The moduli are Hill's means for a dense polycrystal at 0 K. They say how a perfect crystal gives at first, and nothing of when it yields or breaks. Our DFT code, VASP or ABINIT gives the forces and stresses, and our own scripts fit the constants to them. Outside our DFT code they also relax the atoms, and they correct VASP's stress for its cutoff."}, "notes": ["VASP strained the relaxed crystal, in SCAN."], "structure": {"cell": {"a": 3.062, "c": 3.491}, "sites": [["Mg", "1a", 0, 0, 0], ["B", "2d", "1/3", "2/3", 0.5]], "relaxed_in": "SCAN", "starting_structure": "a measured one from the Crystallography Open Database"}, "values": {"bulk_modulus_in_GPa": 156, "shear_modulus_in_GPa": 127, "Young's_modulus_in_GPa": 300}, "notes_on_the_results": {"notes": ["Elastic constants in GPa (atoms relaxed under strains of about 2%, x along a and y in the plane of a and b): C₁₁ = 452, C₁₂ = 56.3, C₁₃ = 38.0, C₃₃ = 275, C₄₄ = 75.2.", "A polycrystal, by Hill's mean: bulk modulus 156 GPa, shear modulus 127 GPa, Young's modulus 300 GPa, Poisson's ratio 0.18."]}, "run_times": {"this_calculation": ["The learned potential PET-OMat, finite-difference Hessian to precondition DFT's relaxation, 4 runs (3 atoms): 1 to 11 s each on 4 vCPUs (Intel Xeon), summing to 24 s.", "VASP, SCAN relaxation in a fixed cell for the elastic constants, 4 runs (3 atoms, 12,096 k-points): from 29 s (1 step) to 8.2 min (4 steps) on 16 vCPUs, summing to 14 min.", "Together these used 3.8 vCPU-hours."]}}